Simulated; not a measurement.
{"formula": "Cu3Au", "space_group": "Pm-3m", "property": "plasma frequency and Fermi velocity", "method": {"name": "r²SCAN", "program": "The DFT code and BoltzTraP2 26.3.1", "known_error": "In our tests on 28 metals, its plasma frequencies missed the measured ones by 13% in the median and were mostly too high, most of all in the magnets Fe and FeSn, at 1.7 and 2.6 times the measured."}, "notes": ["BoltzTraP2 interpolated the bands from 344 irreducible k-points. The sums over the Fermi surface are at 300 K, without spin–orbit coupling. The plasma frequency is Drude's, unscreened. All electrons are taken to have one mean free path λ, which isn't calculated. Correlations that make electrons heavier are left out."], "structure": {"cell": {"a": 3.734}, "sites": [["Cu", "3c", 0, 0.5, 0.5], ["Au", "1a", 0, 0, 0]], "relaxed_in": "r²SCAN", "starting_structure": "a measured one from the Crystallography Open Database"}, "values": {"plasma_frequency_eV": 7.58, "rms_fermi_velocity_1e5_m_per_s": 10.3, "resistivity_times_mean_free_path_1e-16_ohm_m2": 9.39}, "ground_state": {"method": "r²SCAN", "program": "dft", "energy_above_hull_meV_per_atom": 0, "magnetic_order": "none"}, "run_times": {"this_property": ["r²SCAN single point with band energies, 5 runs (4 atoms, 864 k-points): from 7 s (bands at 60 k-points) to 17 s (bands at 344 k-points) on 4 vCPUs, summing to 61 s.", "BoltzTraP2, band interpolation and Boltzmann transport, 3 runs (4 atoms, 3 bands): from 11 s (344 irreducible k-points) to 39 s (60 irreducible k-points) on 4 vCPUs, summing to 86 s.", "Together these used 9.8 vCPU-minutes."]}}